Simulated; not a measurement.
{"material": "amorphous P₀.₈Be₀.₂O₂.₂ on InAlAs₂", "family": "amorphous insulators on silicon, germanium and other cubic channels", "design": {"channel": "InAlAs2", "host": "P", "guest": "Be", "share": 0.2, "nitrogen": 0}, "what": "one periodic stack of amorphous P₀.₈Be₀.₂O₂.₂ and InAlAs₂(001), with two interfaces", "formula": "Al24Be10In24As40O122P40", "method": "A stack is periodic, with two abrupt interfaces on InAlAs₂(001), and has no native oxide, interlayer, hydrogen or fixed charge. Both of the channel's faces end in Al and In. The insulator has just enough extra anions to take the electrons of the faces' cut bonds. The channel is an unstrained, ordered cell of eight atoms, and not a random alloy. The insulator was melted and quenched between the faces by the learned potential PET-MAD, with every mass set to 25 u, under restraints that keep the channel whole, its back bonds free of anions, the anions apart and the film unpolarised. Then r²SCAN relaxed it for up to about eight steps at one k-point, with the channel's inner planes held, and lined up the two sides by the potentials at their atoms. The insulator's edges are medians over 6 cells of the glass alone, which PET-MAD quenched and r²SCAN relaxed. They are from PBE0 with 1/ε∞ of exact exchange, in one snapshot of PET-MAD's zero-point and 300 K vibrations. The channel's edges are HSE06's at r²SCAN's lattice, with the valence edge raised as spin–orbit coupling raises r²SCAN's. The code is our DFT code, but for the channel's lattice and spin–orbit shift and the glass's ε∞, which are VASP's.", "check_against_measurements": {"summary": "This method failed its check, against internal photoemission from one group on 12 channels and photoemission from seven groups on silicon. Between channels, a change in the insulator's conduction edge over the channel's valence edge was 0.68 eV off (root mean square), where 0.5 was allowed and predicting no change gives 0.70. A change of insulator was 0.69 eV off for electrons, against 0.64, and 0.87 for holes, against 0.92. Without silica, both were about twice as far off as predicting no change. Against internal photoemission, the conduction edges of insulators other than silica lay 0.5 eV too low on silicon, on average, and 0.5 eV too high on germanium. Barriers for holes were 0.7 eV too high on average, and Al₂O₃'s and HfO₂'s on silicon 0.9 to 2.3 eV too high. Nine of the alloy channels weren't compared, SiGe among them. The channel's gap, which the barrier for electrons subtracts, is unchecked, as are the density, the permittivity and the bonds.", "properties": {}}, "caveats": ["The potential feels no long-range field, and it sets where the ions near the interface end up, and so the interface's dipole. Melting eight pairs again in r²SCAN moved their mean barriers by up to 0.7 eV, and the standard errors leave that out.", "A stack has a gap if r²SCAN gives it over 0.3 eV at its one k-point. The others are averaged in, and the mean is unsound if they are the majority.", "By our own rule, a cell is partly crystallised if its cations' strongest Bragg peak is over half a perfect crystal's. Glassy ones have 0.15 to 0.4 of it, and some lie between.", "The hybrid's gaps of these glasses can miss those of real films by about 2 eV either way. Silica's is 9.9 eV against a measured 8.9 (Afanas'ev and Stesmans, 2000)."], "this_stack": {"electron_barrier_ev": 2.352, "hole_barrier_ev": 5.762, "r2scan_gap_at_one_k_point_ev": 0.783}, "mean_of_all_stacks": {"electron_barrier_ev": 3.425, "hole_barrier_ev": 4.693, "percent_with_a_gap": 50.0}, "partly_crystallised": false, "strongest_bragg_peak_of_the_cations": 0.161, "mean_atom_of_the_channel_faces": {"bonds_to_insulator_anions": 2.312, "bonds_to_insulator_cations": 0.0, "bonds_along_the_face": 0.0, "share_with_under_four_bonds": 0.062}, "largest_force_left_ev_angstrom": 0.155, "quench_ps": 13.8, "structure_from_learned_potential": {"lattice_angstrom": [[11.771, 0.0, 0.0], [0.0, 11.771, 0.0], [0.0, 0.0, 37.99]], "sites_fractional": [["Al", 0.9925, 0.0273, 0.3826], ["In", 0.2698, 0.2551, 0.3843], ["Al", 0.0045, 0.4586, 0.3963], ["In", 0.2592, 0.7609, 0.3925], ["Al", 0.5444, 0.0714, 0.3982], ["In", 0.7491, 0.2364, 0.3771], ["Al", 0.533, 0.5488, 0.4028], ["In", 0.7771, 0.7697, 0.3835], ["As", 0.1226, 0.3786, 0.3486], ["As", 0.4016, 0.1207, 0.3488], ["As", 0.1158, 0.8812, 0.3532], ["As", 0.3966, 0.6291, 0.3547], ["As", 0.619, 0.3885, 0.3479], ["As", 0.8896, 0.127, 0.3373], ["As", 0.6069, 0.8769, 0.3506], ["As", 0.9039, 0.6262, 0.3474], ["Al", 0.008, 0.2578, 0.307], ["In", 0.2535, 0.0003, 0.3114], ["Al", 0.004, 0.7558, 0.3102], ["In", 0.2616, 0.5108, 0.3113], ["Al", 0.5084, 0.2579, 0.3103], ["In", 0.7397, 0.9882, 0.3088], ["Al", 0.5043, 0.753, 0.3113], ["In", 0.7588, 0.509, 0.3104], ["As", 0.1142, 0.125, 0.2711], ["As", 0.3858, 0.375, 0.2711], ["As", 0.1142, 0.625, 0.2711], ["As", 0.3858, 0.875, 0.2711], ["As", 0.6142, 0.125, 0.2711], ["As", 0.8858, 0.375, 0.2711], ["As", 0.6142, 0.625, 0.2711], ["As", 0.8858, 0.875, 0.2711], ["Al", 0.0, 0.0, 0.2324], ["In", 0.25, 0.25, 0.2324], ["Al", 0.0, 0.5, 0.2324], ["In", 0.25, 0.75, 0.2324], ["Al", 0.5, 0.0, 0.2324], ["In", 0.75, 0.25, 0.2324], ["Al", 0.5, 0.5, 0.2324], ["In", 0.75, 0.75, 0.2324], ["As", 0.1142, 0.375, 0.1937], ["As", 0.3858, 0.125, 0.1937], ["As", 0.1142, 0.875, 0.1937], ["As", 0.3858, 0.625, 0.1937], ["As", 0.6142, 0.375, 0.1937], ["As", 0.8858, 0.125, 0.1937], ["As", 0.6142, 0.875, 0.1937], ["As", 0.8858, 0.625, 0.1937], ["Al", 0.0, 0.25, 0.1549], ["In", 0.25, 0.0, 0.1549], ["Al", 0.0, 0.75, 0.1549], ["In", 0.25, 0.5, 0.1549], ["Al", 0.5, 0.25, 0.1549], ["In", 0.75, 0.0, 0.1549], ["Al", 0.5, 0.75, 0.1549], ["In", 0.75, 0.5, 0.1549], ["As", 0.1142, 0.125, 0.1162], ["As", 0.3858, 0.375, 0.1162], ["As", 0.1142, 0.625, 0.1162], ["As", 0.3858, 0.875, 0.1162], ["As", 0.6142, 0.125, 0.1162], ["As", 0.8858, 0.375, 0.1162], ["As", 0.6142, 0.625, 0.1162], ["As", 0.8858, 0.875, 0.1162], ["Al", 0.9974, 0.0018, 0.0788], ["In", 0.2554, 0.2461, 0.0772], ["Al", 0.9962, 0.5063, 0.0784], ["In", 0.2412, 0.7595, 0.0761], ["Al", 0.4981, 0.0013, 0.0773], ["In", 0.7449, 0.2554, 0.0759], ["Al", 0.5058, 0.4964, 0.0774], ["In", 0.7538, 0.7448, 0.0758], ["As", 0.1051, 0.3701, 0.0459], ["As", 0.3878, 0.1206, 0.0365], ["As", 0.095, 0.8779, 0.0387], ["As", 0.3823, 0.6183, 0.0428], ["As", 0.6079, 0.3738, 0.034], ["As", 0.8973, 0.1365, 0.0419], ["As", 0.6126, 0.8733, 0.0388], ["As", 0.8929, 0.6278, 0.0341], ["Al", 0.0179, 0.2508, 0.995], ["In", 0.2039, 0.0399, 0.005], ["Al", 0.0159, 0.7319, 0.9846], ["In", 0.252, 0.4732, 0.0089], ["Al", 0.5176, 0.2133, 0.993], ["In", 0.7416, 0.0268, 0.0093], ["Al", 0.4708, 0.7632, 0.006], ["In", 0.776, 0.4707, 0.9981], ["O", 0.9051, 0.3375, 0.6202], ["O", 0.9617, 0.3947, 0.9777], ["O", 0.4116, 0.6827, 0.4967], ["O", 0.4786, 0.661, 0.8992], ["O", 0.3661, 0.6789, 0.7846], ["O", 0.7795, 0.0158, 0.6742], ["O", 0.4032, 0.3588, 0.5834], ["O", 0.1359, 0.4533, 0.8671], ["O", 0.0445, 0.5726, 0.4234], ["P", 0.3447, 0.0237, 0.5672], ["P", 0.7575, 0.1351, 0.8288], ["O", 0.4216, 0.2534, 0.7945], ["P", 0.909, 0.0683, 0.7718], ["O", 0.0317, 0.4834, 0.7363], ["P", 0.8868, 0.1099, 0.9328], ["O", 0.2128, 0.2924, 0.5641], ["O", 0.0027, 0.1293, 0.7877], ["P", 0.6561, 0.7338, 0.6601], ["O", 0.9301, 0.7566, 0.4225], ["Be", 0.4509, 0.4773, 0.568], ["P", 0.8054, 0.9008, 0.6856], ["O", 0.402, 0.4654, 0.7913], ["P", 0.1568, 0.7356, 0.4817], ["O", 0.6382, 0.4905, 0.8873], ["O", 0.3716, 0.4086, 0.908], ["P", 0.5128, 0.7027, 0.471], ["Be", 0.7166, 0.5056, 0.68], ["O", 0.1522, 0.8482, 0.4993], ["O", 0.6118, 0.0918, 0.9012], ["O", 0.9357, 0.1139, 0.6182], ["O", 0.0449, 0.3419, 0.4252], ["P", 0.0064, 0.4995, 0.8775], ["P", 0.5515, 0.681, 0.5924], ["O", 0.5136, 0.724, 0.9633], ["O", 0.1367, 0.4787, 0.8016], ["P", 0.769, 0.9869, 0.4283], ["P", 0.0943, 0.1697, 0.4942], ["P", 0.878, 0.2094, 0.6333], ["O", 0.7288, 0.4544, 0.6397], ["P", 0.2113, 0.2466, 0.7301], ["O", 0.5016, 0.38, 0.8432], ["O", 0.9002, 0.222, 0.6759], ["P", 0.6392, 0.4225, 0.9208], ["O", 0.3195, 0.1814, 0.7346], ["P", 0.8873, 0.8386, 0.7389], ["Be", 0.6613, 0.6415, 0.5265], ["O", 0.3557, 0.5404, 0.5423], ["O", 0.4851, 0.4211, 0.4188], ["Be", 0.1262, 0.4516, 0.7627], ["O", 0.2127, 0.3574, 0.7494], ["O", 0.3608, 0.1517, 0.5811], ["O", 0.3423, 0.8333, 0.9956], ["O", 0.7434, 0.3785, 0.577], ["O", 0.9063, 0.3127, 0.7351], ["O", 0.8196, 0.8372, 0.9077], ["O", 0.0008, 0.4447, 0.9159], ["O", 0.6276, 0.42, 0.7009], ["P", 0.9085, 0.4545, 0.7323], ["O", 0.4797, 0.1911, 0.9476], ["P", 0.7712, 0.3671, 0.6154], ["P", 0.2577, 0.8248, 0.9645], ["O", 0.9901, 0.1963, 0.4698], ["O", 0.7209, 0.2302, 0.7125], ["Be", 0.8249, 0.3759, 0.8394], ["P", 0.7753, 0.5052, 0.4302], ["O", 0.561, 0.9366, 0.8549], ["O", 0.9291, 0.4231, 0.8563], ["O", 0.88, 0.107, 0.732], ["P", 0.3546, 0.2683, 0.5598], ["O", 0.9355, 0.8799, 0.7014], ["O", 0.5735, 0.8176, 0.6714], ["P", 0.6241, 0.037, 0.8639], ["O", 0.6244, 0.142, 0.8333], ["O", 0.3368, 0.9455, 0.4758], ["O", 0.4612, 0.969, 0.5595], ["P", 0.7181, 0.4786, 0.7814], ["O", 0.3794, 0.8679, 0.4144], ["O", 0.0003, 0.6221, 0.8755], ["O", 0.059, 0.1377, 0.4089], ["P", 0.4791, 0.2991, 0.433], ["O", 0.775, 0.0422, 0.4627], ["O", 0.5409, 0.4572, 0.9471], ["O", 0.9795, 0.6026, 0.9605], ["O", 0.1504, 0.0661, 0.4817], ["O", 0.7883, 0.0843, 0.7911], ["O", 0.6076, 0.7031, 0.557], ["O", 0.7608, 0.8672, 0.7258], ["O", 0.8848, 0.9735, 0.4078], ["P", 0.411, 0.3587, 0.8167], ["P", 0.6296, 0.3259, 0.7263], ["O", 0.0514, 0.1801, 0.5336], ["P", 0.6862, 0.4277, 0.5396], ["O", 0.1172, 0.2046, 0.7092], ["O", 0.7331, 0.4471, 0.8196], ["O", 0.3685, 0.577, 0.9512], ["P", 0.4031, 0.4473, 0.943], ["O", 0.5402, 0.2908, 0.468], ["Be", 0.5491, 0.4998, 0.857], ["O", 0.293, 0.5677, 0.8383], ["O", 0.806, 0.0076, 0.952], ["O", 0.3261, 0.4942, 0.4757], ["O", 0.4945, 0.0214, 0.4382], ["P", 0.4223, 0.9196, 0.4484], ["O", 0.3119, 0.9522, 0.5995], ["O", 0.8548, 0.5844, 0.4544], ["P", 0.9865, 0.2272, 0.429], ["O", 0.943, 0.1704, 0.9627], ["O", 0.5051, 0.563, 0.5971], ["O", 0.6225, 0.6651, 0.4878], ["O", 0.4379, 0.192, 0.881], ["O", 0.7853, 0.7986, 0.6612], ["O", 0.745, 0.4348, 0.9427], ["O", 0.8196, 0.2427, 0.8336], ["O", 0.8459, 0.4835, 0.6999], ["P", 0.8507, 0.2187, 0.7128], ["O", 0.6558, 0.6967, 0.62], ["O", 0.6784, 0.6282, 0.6816], ["O", 0.7159, 0.3325, 0.5146], ["O", 0.3834, 0.2579, 0.5228], ["O", 0.1538, 0.478, 0.9611], ["Be", 0.4268, 0.2292, 0.7554], ["O", 0.2848, 0.3559, 0.8333], ["O", 0.6867, 0.5798, 0.4111], ["O", 0.6149, 0.2956, 0.9096], ["O", 0.5044, 0.5966, 0.833], ["O", 0.6469, 0.5704, 0.7692], ["O", 0.918, 0.7297, 0.7535], ["O", 0.6956, 0.0654, 0.4001], ["P", 0.8823, 0.9032, 0.9333], ["P", 0.1147, 0.3068, 0.5381], ["P", 0.5196, 0.1962, 0.9097], ["O", 0.5136, 0.8342, 0.4662], ["O", 0.6486, 0.1568, 0.9933], ["O", 0.3538, 0.2627, 0.4327], ["O", 0.9412, 0.8435, 0.9641], ["P", 0.3282, 0.5731, 0.5053], ["Be", 0.4258, 0.8863, 0.5913], ["O", 0.2599, 0.023, 0.5374], ["O", 0.5457, 0.2222, 0.4065], ["O", 0.7186, 0.4188, 0.4526], ["O", 0.6792, 0.3549, 0.7636], ["P", 0.9665, 0.6555, 0.4426], ["O", 0.7648, 0.0343, 0.8561], ["O", 0.9646, 0.0043, 0.9189], ["O", 0.8495, 0.4845, 0.7678], ["O", 0.5618, 0.4434, 0.5438], ["O", 0.4901, 0.6488, 0.4355], ["O", 0.1636, 0.7381, 0.9725], ["P", 0.4326, 0.6854, 0.9337], ["O", 0.0369, 0.4005, 0.5435], ["O", 0.0266, 0.6876, 0.4782], ["O", 0.833, 0.1788, 0.9058], ["O", 0.1504, 0.1943, 0.991], ["O", 0.3718, 0.3842, 0.9768], ["O", 0.921, 0.9379, 0.7671], ["O", 0.2159, 0.9417, 0.9559], ["O", 0.2099, 0.646, 0.5077], ["O", 0.7458, 0.5399, 0.5328], ["O", 0.163, 0.2858, 0.4978], ["P", 0.2093, 0.4677, 0.8343], ["Be", 0.6568, 0.3343, 0.4784], ["P", 0.028, 0.4837, 0.9549], ["O", 0.7443, 0.2367, 0.6284], ["O", 0.7169, 0.8674, 0.4263], ["P", 0.401, 0.5944, 0.8098], ["O", 0.8545, 0.4505, 0.4034], ["O", 0.8632, 0.2281, 0.4204], ["O", 0.2087, 0.7287, 0.4455], ["Be", 0.231, 0.9666, 0.5006], ["O", 0.5238, 0.2569, 0.7304], ["O", 0.3294, 0.7745, 0.9326], ["O", 0.4654, 0.7707, 0.6016]]}, "structure_after_r2scan": {"lattice_angstrom": [[11.771, 0.0, 0.0], [0.0, 11.771, 0.0], [0.0, 0.0, 37.99]], "sites_fractional": [["Al", 0.9703, 0.0148, 0.3814], ["In", 0.262, 0.2585, 0.3826], ["Al", 0.9833, 0.4518, 0.3967], ["In", 0.2442, 0.759, 0.3944], ["Al", 0.5217, 0.0811, 0.4055], ["In", 0.7316, 0.2291, 0.376], ["Al", 0.5126, 0.5562, 0.4054], ["In", 0.7646, 0.7667, 0.3822], ["As", 0.1115, 0.378, 0.3495], ["As", 0.3979, 0.1192, 0.3513], ["As", 0.1059, 0.8774, 0.3534], ["As", 0.3879, 0.6339, 0.3562], ["As", 0.6058, 0.3841, 0.3485], ["As", 0.8791, 0.1268, 0.3369], ["As", 0.5979, 0.8722, 0.3497], ["As", 0.8957, 0.6202, 0.3486], ["Al", 0.0032, 0.2543, 0.3071], ["In", 0.2503, 0.9968, 0.3124], ["Al", 0.9974, 0.7492, 0.3104], ["In", 0.2573, 0.5078, 0.3122], ["Al", 0.5037, 0.2528, 0.3101], ["In", 0.7336, 0.9825, 0.3085], ["Al", 0.5007, 0.7496, 0.3103], ["In", 0.7514, 0.5014, 0.3109], ["As", 0.1142, 0.125, 0.2711], ["As", 0.3858, 0.375, 0.2711], ["As", 0.1142, 0.625, 0.2711], ["As", 0.3858, 0.875, 0.2711], ["As", 0.6142, 0.125, 0.2711], ["As", 0.8858, 0.375, 0.2711], ["As", 0.6142, 0.625, 0.2711], ["As", 0.8858, 0.875, 0.2711], ["Al", 0.0, 0.0, 0.2324], ["In", 0.25, 0.25, 0.2324], ["Al", 0.0, 0.5, 0.2324], ["In", 0.25, 0.75, 0.2324], ["Al", 0.5, 0.0, 0.2324], ["In", 0.75, 0.25, 0.2324], ["Al", 0.5, 0.5, 0.2324], ["In", 0.75, 0.75, 0.2324], ["As", 0.1142, 0.375, 0.1937], ["As", 0.3858, 0.125, 0.1937], ["As", 0.1142, 0.875, 0.1937], ["As", 0.3858, 0.625, 0.1937], ["As", 0.6142, 0.375, 0.1937], ["As", 0.8858, 0.125, 0.1937], ["As", 0.6142, 0.875, 0.1937], ["As", 0.8858, 0.625, 0.1937], ["Al", 0.0, 0.25, 0.1549], ["In", 0.25, 0.0, 0.1549], ["Al", 0.0, 0.75, 0.1549], ["In", 0.25, 0.5, 0.1549], ["Al", 0.5, 0.25, 0.1549], ["In", 0.75, 0.0, 0.1549], ["Al", 0.5, 0.75, 0.1549], ["In", 0.75, 0.5, 0.1549], ["As", 0.1142, 0.125, 0.1162], ["As", 0.3858, 0.375, 0.1162], ["As", 0.1142, 0.625, 0.1162], ["As", 0.3858, 0.875, 0.1162], ["As", 0.6142, 0.125, 0.1162], ["As", 0.8858, 0.375, 0.1162], ["As", 0.6142, 0.625, 0.1162], ["As", 0.8858, 0.875, 0.1162], ["Al", 0.9983, 0.0005, 0.0784], ["In", 0.2572, 0.2436, 0.0777], ["Al", 0.9979, 0.504, 0.0785], ["In", 0.2427, 0.7588, 0.0767], ["Al", 0.497, 0.0005, 0.076], ["In", 0.7465, 0.2535, 0.0766], ["Al", 0.5055, 0.4957, 0.0772], ["In", 0.7526, 0.7467, 0.0764], ["As", 0.1007, 0.3617, 0.0454], ["As", 0.3856, 0.1214, 0.034], ["As", 0.0977, 0.876, 0.0377], ["As", 0.3842, 0.6201, 0.0416], ["As", 0.6081, 0.3697, 0.0335], ["As", 0.8968, 0.135, 0.0406], ["As", 0.6119, 0.8702, 0.0364], ["As", 0.895, 0.6306, 0.035], ["Al", 0.0103, 0.2515, 0.9937], ["In", 0.2001, 0.0419, 0.0025], ["Al", 0.0149, 0.7352, 0.9865], ["In", 0.2475, 0.4747, 0.0118], ["Al", 0.519, 0.2157, 0.9916], ["In", 0.7399, 0.0271, 0.0078], ["Al", 0.4719, 0.7601, 0.0028], ["In", 0.7746, 0.4758, 0.0004], ["O", 0.8891, 0.3123, 0.6222], ["O", 0.9586, 0.4001, 0.9775], ["O", 0.3788, 0.6796, 0.4998], ["O", 0.4533, 0.6411, 0.8969], ["O", 0.3708, 0.7091, 0.7806], ["O", 0.7494, 0.0065, 0.6761], ["O", 0.3363, 0.349, 0.5902], ["O", 0.1346, 0.4978, 0.8668], ["O", 0.0222, 0.5598, 0.4266], ["P", 0.2887, 0.0104, 0.576], ["P", 0.7715, 0.108, 0.8295], ["O", 0.4366, 0.2917, 0.801], ["P", 0.9134, 0.0311, 0.7713], ["O", 0.0302, 0.4645, 0.7364], ["P", 0.8857, 0.113, 0.9315], ["O", 0.1502, 0.276, 0.5712], ["O", 0.0142, 0.0794, 0.7868], ["P", 0.6194, 0.7083, 0.6666], ["O", 0.9127, 0.7475, 0.4237], ["Be", 0.4005, 0.4597, 0.574], ["P", 0.7711, 0.8882, 0.6848], ["O", 0.4059, 0.4983, 0.7927], ["P", 0.1307, 0.7278, 0.4836], ["O", 0.6323, 0.5221, 0.8905], ["O", 0.3558, 0.3995, 0.9106], ["P", 0.4854, 0.7034, 0.4764], ["Be", 0.711, 0.4856, 0.685], ["O", 0.126, 0.8401, 0.5017], ["O", 0.619, 0.106, 0.901], ["O", 0.9143, 0.0874, 0.6207], ["O", 0.0188, 0.327, 0.4234], ["P", 0.9969, 0.4919, 0.8773], ["P", 0.4901, 0.6676, 0.6009], ["O", 0.5076, 0.7169, 0.9583], ["O", 0.1301, 0.5011, 0.8003], ["P", 0.7495, 0.9715, 0.4265], ["P", 0.0544, 0.1639, 0.497], ["P", 0.8612, 0.1851, 0.636], ["O", 0.7191, 0.433, 0.6447], ["P", 0.2093, 0.222, 0.7427], ["O", 0.4854, 0.4327, 0.8507], ["O", 0.8933, 0.2, 0.678], ["P", 0.6364, 0.4408, 0.9208], ["O", 0.3207, 0.169, 0.7516], ["P", 0.8681, 0.8113, 0.7336], ["Be", 0.6103, 0.6394, 0.5362], ["O", 0.3284, 0.5277, 0.5435], ["O", 0.4575, 0.427, 0.418], ["Be", 0.1215, 0.4432, 0.7649], ["O", 0.1992, 0.3383, 0.7583], ["O", 0.2962, 0.139, 0.5904], ["O", 0.344, 0.83, 0.9917], ["O", 0.7221, 0.3584, 0.5816], ["O", 0.9067, 0.2923, 0.7371], ["O", 0.8513, 0.839, 0.9046], ["O", 0.008, 0.4486, 0.9163], ["O", 0.6249, 0.4021, 0.708], ["P", 0.9072, 0.4352, 0.7349], ["O", 0.4834, 0.2122, 0.9441], ["P", 0.7554, 0.3457, 0.6194], ["P", 0.254, 0.8243, 0.9624], ["O", 0.958, 0.1926, 0.4709], ["O", 0.7186, 0.2116, 0.7158], ["Be", 0.853, 0.3334, 0.8429], ["P", 0.7529, 0.5004, 0.4313], ["O", 0.5431, 0.951, 0.8576], ["O", 0.9583, 0.3856, 0.8577], ["O", 0.878, 0.0852, 0.7335], ["P", 0.2912, 0.2541, 0.5676], ["O", 0.9041, 0.8576, 0.6953], ["O", 0.5331, 0.7771, 0.6836], ["P", 0.62, 0.0428, 0.8652], ["O", 0.6413, 0.1387, 0.8319], ["O", 0.3108, 0.9495, 0.4821], ["O", 0.4086, 0.9593, 0.5717], ["P", 0.7295, 0.447, 0.7894], ["O", 0.3518, 0.8711, 0.4205], ["O", 0.9444, 0.6014, 0.8712], ["O", 0.0221, 0.1179, 0.4123], ["P", 0.4518, 0.3106, 0.4361], ["O", 0.7865, 0.0223, 0.4597], ["O", 0.5316, 0.4558, 0.9467], ["O", 0.978, 0.6081, 0.9602], ["O", 0.1201, 0.0644, 0.4862], ["O", 0.7976, 0.0432, 0.7931], ["O", 0.5416, 0.6952, 0.5653], ["O", 0.7395, 0.8493, 0.7256], ["O", 0.8503, 0.9493, 0.3988], ["P", 0.4123, 0.3988, 0.8211], ["P", 0.6301, 0.3056, 0.7326], ["O", 0.9997, 0.1662, 0.5354], ["P", 0.6424, 0.4163, 0.5486], ["O", 0.1239, 0.1702, 0.7205], ["O", 0.7567, 0.4042, 0.8255], ["O", 0.3574, 0.5711, 0.9514], ["P", 0.3942, 0.439, 0.9448], ["O", 0.5022, 0.3161, 0.473], ["Be", 0.5218, 0.5649, 0.8683], ["O", 0.2841, 0.6049, 0.8343], ["O", 0.8044, 0.007, 0.9476], ["O", 0.3021, 0.4901, 0.4767], ["O", 0.4695, 0.0233, 0.4444], ["P", 0.3954, 0.9224, 0.4543], ["O", 0.2503, 0.9368, 0.6074], ["O", 0.8313, 0.5786, 0.4561], ["P", 0.9555, 0.216, 0.4293], ["O", 0.9172, 0.1849, 0.9623], ["O", 0.4378, 0.552, 0.604], ["O", 0.5895, 0.6666, 0.4968], ["O", 0.4547, 0.2057, 0.8761], ["O", 0.7331, 0.7944, 0.6593], ["O", 0.7395, 0.448, 0.9438], ["O", 0.8513, 0.2048, 0.8306], ["O", 0.84, 0.4638, 0.7034], ["P", 0.8484, 0.1983, 0.7155], ["O", 0.599, 0.6685, 0.6276], ["O", 0.6748, 0.6101, 0.6855], ["O", 0.6762, 0.3403, 0.5187], ["O", 0.3257, 0.2381, 0.5312], ["O", 0.152, 0.4829, 0.963], ["Be", 0.43, 0.2291, 0.7665], ["O", 0.2802, 0.3909, 0.8328], ["O", 0.666, 0.5769, 0.4123], ["O", 0.6218, 0.3151, 0.9054], ["O", 0.4974, 0.6427, 0.8333], ["O", 0.6531, 0.5392, 0.7813], ["O", 0.8969, 0.6977, 0.7446], ["O", 0.6701, 0.0597, 0.4036], ["P", 0.8945, 0.9073, 0.9334], ["P", 0.056, 0.2931, 0.5436], ["P", 0.5282, 0.215, 0.9069], ["O", 0.4851, 0.835, 0.4724], ["O", 0.6437, 0.1473, 0.9869], ["O", 0.3289, 0.269, 0.4338], ["O", 0.9393, 0.8488, 0.9664], ["P", 0.2999, 0.5661, 0.5069], ["Be", 0.3676, 0.8734, 0.6014], ["O", 0.2136, 0.0066, 0.5442], ["O", 0.5291, 0.2287, 0.4146], ["O", 0.6949, 0.4164, 0.4545], ["O", 0.6911, 0.3286, 0.7685], ["P", 0.9444, 0.6463, 0.4442], ["O", 0.7591, 0.0135, 0.8582], ["O", 0.9779, 0.0132, 0.9229], ["O", 0.8553, 0.4627, 0.7714], ["O", 0.5225, 0.4069, 0.5598], ["O", 0.4732, 0.6499, 0.4406], ["O", 0.1598, 0.7394, 0.9707], ["P", 0.4173, 0.6749, 0.9326], ["O", 0.9749, 0.3826, 0.5505], ["O", 0.0016, 0.6795, 0.4804], ["O", 0.8435, 0.173, 0.9005], ["O", 0.1359, 0.187, 0.984], ["O", 0.368, 0.3816, 0.9795], ["O", 0.9163, 0.9027, 0.7616], ["O", 0.2162, 0.941, 0.9527], ["O", 0.181, 0.636, 0.51], ["O", 0.6872, 0.5363, 0.5458], ["O", 0.1144, 0.2839, 0.5047], ["P", 0.2039, 0.5015, 0.8329], ["Be", 0.6241, 0.3477, 0.4815], ["P", 0.0272, 0.4893, 0.9561], ["O", 0.7279, 0.216, 0.6331], ["O", 0.6902, 0.8561, 0.4269], ["P", 0.4012, 0.63, 0.8081], ["O", 0.8322, 0.4456, 0.4047], ["O", 0.8318, 0.2233, 0.4218], ["O", 0.1845, 0.722, 0.4479], ["Be", 0.1982, 0.9601, 0.5047], ["O", 0.5249, 0.238, 0.7387], ["O", 0.3205, 0.7669, 0.9294], ["O", 0.4128, 0.7615, 0.6136]]}, "definitions": "The barrier for holes is the channel's valence edge less the insulator's, and that for electrons is the insulator's conduction edge less the channel's. By our own rule, the glass's valence edge passes over one filled level for every 20 anions, which in oxides usually puts it 0.2 to 0.7 eV under the highest, and with nitrogen can put it further. Its conduction edge passes over up to as many empty levels that are spread over fewer than ten atoms.", "run_times": ["r²SCAN and HSE06 on the channel's crystal in our DFT code (8 atoms): 322 s on 16 vCPUs (Intel Xeon).", "melt, quench and vibrations of the glass with PET-MAD, 6 runs (112 atoms): 1,100 to 1,653 s each on 4 vCPUs (Intel Xeon).", "r²SCAN relaxation of the glass in our DFT code, 6 runs (112 atoms): 494 to 1,144 s each on 16 vCPUs (AMD EPYC, Intel Xeon).", "levels of the glass in our DFT code, once with HSE06 and twice with dielectric-dependent PBE0, 6 runs (112 atoms): 180 to 362 s each on 16 vCPUs (AMD EPYC, Intel Xeon).", "melt and quench of the insulator on the channel with PET-MAD, 10 runs (260 atoms): 673 to 1,582 s each on 16 vCPUs (AMD EPYC, Intel Xeon).", "r²SCAN relaxation of the stack in our DFT code, 10 runs (260 atoms): 353 to 627 s each on 16 vCPUs (AMD EPYC, Intel Xeon)."]}